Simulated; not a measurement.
{"formula": "Y6WO12", "space_group": "R-3", "property": "core-level shift in X-ray photoemission", "of": {"line": "Y 3d", "reference": "yttrium, in space group 194"}, "method": {"name": "r²SCAN without spin–orbit coupling, with a core electron taken out of one atom in a supercell of 38 atoms, and the valence electrons relaxed (ΔSCF). Our own script subtracts the reference crystal's result", "program": "VASP 6.6.1, with our DFT code and pydefect 0.10.1 for a charged supercell's images", "known_error": "In our tests on 16 lines of oxides with a gap, 11 shifts were 0.4 to 1.5 eV above the measured ones, by 1.1 on average, and the others, which were Ti's and those of the narrow-gap Bi₂O₂Se, were up to 0.8 below them."}, "notes": ["The hole leaves the supercell charged. The screening part includes a correction of +0.61 eV for its periodic images, with the electrons' permittivity of 4.1 to 4.3 that our DFT code gives in r²SCAN.", "Counted from the valence band's top, as the known error's measurements of such crystals are too, a shift tells as much of that top as of the atom's charge. Counted from the Fermi level, as most spectra are, the line would lie higher by up to that top's real distance from the conduction band. The top is r²SCAN's, whose error differs between kinds of state, so a small shift between two crystals with unlike tops may be the functional's.", "A positive shift is a higher binding energy than the reference's. The initial-state part is from the level's depth in the ground state, and the screening part is positive where the hole is screened less well than in the reference. Satellites, vibrations and surfaces are left out.", "The level's depth is from the crystal's own cell, and the screening part from two runs of the supercell with the same settings, with the hole and without. There the hole's atom is a species of its own, and the others may have softer PAW files.", "The reference was calculated at its measured structure.", "The remaining notes are on the crystal's structure and ground state.", "In a wide-gap oxide of Ti, V, Nb, Ta, Mo or W, the gap in r²SCAN is typically 0 to 15% below the measured edge of absorption, by our tests."], "values": {"binding_energy_from_the_valence_band_top_eV": 154.69, "binding_energy_shift_eV": -1.11, "initial_state_part_eV": -3.49, "screening_part_eV": 2.38, "counted_from": "the valence band's top", "reference_counted_from": "the Fermi level"}, "structure": {"cell": {"a": 9.762, "c": 9.324}, "sites": [["Y", "18f", 0.0419, 0.2545, 0.6439], ["W", "3a", 0, 0, 0], ["O", "18f", 0.0318, 0.2234, 0.4002], ["O", "18f", 0.0374, 0.1824, 0.8878]], "relaxed_in": "r²SCAN", "starting_structure": "a measured one from the Crystallography Open Database"}, "ground_state": {"method": "r²SCAN", "program": "our DFT code", "energy_above_hull_meV_per_atom": 0, "magnetic_order": "none"}, "run_times": {"this_property": ["Our DFT code, r²SCAN DFPT permittivity and Born charges with their ground state (19 atoms, 54 k-points, 54-point k-mesh for the density and further k-points of its own for the field's response): 11 s on 16 vCPUs (AMD EPYC).", "pydefect, image-charge correction: 2 s on 4 vCPUs (Intel Xeon).", "Its runs, timed or not, include those on its reference."]}}